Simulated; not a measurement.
{"formula": "K2Mg2Si2O7", "space_group": "P-31m", "property": "lattice thermal conductivity", "of": {"temperature_K": 600}, "method": {"name": "the phonons' Boltzmann equation with three-phonon, four-phonon and isotope scattering, and wave-like tunnelling between branches, on forces from r²SCAN", "program": "The DFT code, phono3py 4.13 and FourPhonon 1.3, with our own scripts for the force constants", "known_error": "In our test of r²SCAN near 300 K on 44 crystals that are bonded in three dimensions, it lay typically 13% above single crystals' measured values and 50% above polycrystals', and one in ten was off by a factor of 2."}, "notes": ["The crystal is taken as perfectly ordered, and any mixing of its elements on one kind of site, as in a solid solution, would usually lower the conductivity, and greatly if their masses differ widely.", "The conductivity is a mean over directions, for the perfect lattice as it is at 0 K, whether or not that survives to this temperature.", "The force constants were fitted to the forces in 88 randomly displaced supercells, with Born charges found by perturbation theory with r²SCAN.", "The strongest bonds set the cubic forces' share, which says little of a loosely held atom.", "The carriers' medians are weighted by the heat that each mode carries, and that of the free path needn't be the product of the other two. These medians follow whichever modes still carry the heat, so more scattering can raise them.", "Branches are counted from the lowest at each wavevector.", "The phonons' mesh has 567 wavevectors, and a listed mode's share of the heat is that of all its equivalent wavevectors together. The modes nearest Γ also stand for the longer waves that the mesh misses, so their shares, and those of the lowest frequencies, depend on the mesh.", "Tunnelling between branches is in the conductivity, and is left out of the shares of the heat and of the medians.", "The grains' walls are taken to scatter every phonon. The values by axis within one grain have the bulk crystal's tunnelling.", "Wavevectors q are in the reciprocal axes of the conventional cell.", "The remaining notes are on the crystal's structure and ground state.", "The gap in r²SCAN is typically 20 to 30% too narrow, by our tests."], "values": {"conductivity_W_per_m_K": 3.7, "conductivity_by_axis_W_per_m_K": {"a": 3.2, "b": 3.2, "c": 4.9}, "isotopically_pure_conductivity_W_per_m_K": 3.8, "conductivity_in_100_nm_grains_W_per_m_K": 3.3, "conductivity_by_axis_within_one_100_nm_grain_W_per_m_K": {"a": 2.8, "b": 2.8, "c": 4.3}, "frequency_below_which_heat_is_carried_in_100_nm_grains_cm-1": {"50%": 134, "90%": 485}, "percent_of_heat_by_the_lowest_three_branches_in_100_nm_grains": 52, "lattice_thermal_diffusivity_mm2_per_s": 1.1, "isochoric_heat_capacity_MJ_per_m3_K": 3.28, "heat_carriers": {"median_free_path_nm": 6.7, "median_speed_km_per_s": 4.1, "median_lifetime_ps": 1.7, "percent_of_heat_capacity_that_carries_half_the_heat": 1.1}, "frequency_below_which_heat_is_carried_cm-1": {"50%": 112, "90%": 464}, "percent_of_heat_by_frequency_cm-1": {"0 to 100": 47, "100 to 200": 21, "200 to 300": 11, "300 to 400": 8, "400 to 500": 6, "500 to 600": 3, "over 600": 4}, "percent_of_heat_by_branch": {"1": 12, "2": 24, "3": 22, "4": 2, "5": 2, "6": 3, "7 to 39": 35}, "modes_that_carry_the_most_heat": [{"branch": 3, "at": "q = (1/9, 0, 0)", "equivalent_wavevectors": 6, "frequency_cm-1": 69, "speed_km_per_s": 7.8, "lifetime_ps": 6.1, "percent_of_heat": 6.8}, {"branch": 2, "at": "q = (1/9, 0, 1/7)", "equivalent_wavevectors": 12, "frequency_cm-1": 62, "speed_km_per_s": 5.3, "lifetime_ps": 7.4, "percent_of_heat": 6.3}, {"branch": 3, "at": "q = (1/9, 0, 1/7)", "equivalent_wavevectors": 12, "frequency_cm-1": 89, "speed_km_per_s": 7.5, "lifetime_ps": 3.0, "percent_of_heat": 5.1}, {"branch": 3, "at": "q = (0, 0, 1/7)", "equivalent_wavevectors": 2, "frequency_cm-1": 69, "speed_km_per_s": 9.3, "lifetime_ps": 10, "percent_of_heat": 5.0}, {"branch": 2, "at": "q = (1/9, 0, 0)", "equivalent_wavevectors": 6, "frequency_cm-1": 44, "speed_km_per_s": 5.0, "lifetime_ps": 9.0, "percent_of_heat": 4.2}, {"branch": 1, "at": "q = (1/9, 0, 1/7)", "equivalent_wavevectors": 12, "frequency_cm-1": 51, "speed_km_per_s": 4.7, "lifetime_ps": 4.8, "percent_of_heat": 3.3}, {"branch": 1, "at": "q = (1/9, 0, 0)", "equivalent_wavevectors": 6, "frequency_cm-1": 35, "speed_km_per_s": 4.1, "lifetime_ps": 7.3, "percent_of_heat": 2.2}, {"branch": 2, "at": "q = (1/9, 0, 2/7)", "equivalent_wavevectors": 12, "frequency_cm-1": 86, "speed_km_per_s": 4.7, "lifetime_ps": 2.9, "percent_of_heat": 1.6}], "heat_capacity_weighted_anharmonic_linewidth_percent_of_frequency": 3.4, "cubic_forces_at_classical_thermal_displacements_percent_of_harmonic": 20, "four_phonon_percent_of_heat_carrying_phonons_scattering": 14, "tunnelling_percent_of_conductivity": 18}, "structure": {"cell": {"a": 5.08, "c": 6.591}, "sites": [["K", "2c", "1/3", "2/3", 0], ["Mg", "2d", "1/3", "2/3", 0.5], ["Si", "2e", 0, 0, 0.2574], ["O", "1a", 0, 0, 0], ["O", "6k", 0.3106, 0, 0.319]], "relaxed_in": "r²SCAN", "starting_structure": "a calculated one from the Materials Project"}, "ground_state": {"method": "r²SCAN", "program": "dft", "energy_above_hull_meV_per_atom": 12, "magnetic_order": "none"}, "notes_on_the_results": {"notes": ["The conductivity would be 16% higher without four-phonon scattering, and unchanged in the relaxation-time approximation.", "Our own correction for the longest sound waves, which phono3py's mesh samples poorly, gives 11% of the conductivity.", "Tunnelling isn't calculated again for the mean values without four-phonon scattering, with one isotope of each element and in grains, but is held at 0.68 W/(m K).", "By the fitted force constants, the lowest optical mode at Γ is 135 cm⁻¹, moving the atoms mostly along c, with 92% of its kinetic energy on K; and the lowest mode of the waves that double the cell, at A, is 101 cm⁻¹, moving the atoms mostly perpendicular to c, with 80% of its kinetic energy on K and 12% on O.", "A separate calculation of its harmonic spectrum, by frozen waves, found no imaginary mode at its own wavevectors."]}, "run_times": {"this_property": ["Drawing of randomly displaced supercells: 2 s on 4 vCPUs (Intel Xeon).", "r²SCAN single point, 42 runs: from 11 s (39 atoms, 2×2×2 k-mesh) to 26 s (52 atoms, 2×2×2 k-mesh) on 4 vCPUs (AMD EPYC), summing to 11 min.", "r²SCAN single point, 50 runs: from 7 s to 16 s (both of those: 65 atoms, 6 k-points) on 16 vCPUs (AMD EPYC), summing to 9.1 min.", "r²SCAN DFPT permittivity and Born charges with their ground state (13 atoms, 81 k-points, further k-points of its own for the field's response): 11 s on 16 vCPUs (AMD EPYC).", "phono3py and FourPhonon, phonon Boltzmann transport with three-phonon scattering and randomly sampled four-phonon processes, after a fit of force constants to given forces (13 atoms, 567 three-phonon q-points): 2.8 min on 16 vCPUs (Intel Xeon).", "Together these used 4.0 vCPU-hours."]}}